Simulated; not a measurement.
{"formula": "TlCuSn2S4", "space_group": "Cmcm", "property": "Mössbauer parameters", "of": {"nucleus": "119Sn"}, "method": {"name": "r²SCAN", "program": "dft", "known_error": "In our tests its isomer shifts missed 27 measured ones by 0.12 mm/s on average, and its splittings were typically a quarter off, and too large for tin(II)."}, "notes": ["The parameters are for atoms at rest. Velocities are for the γ ray of 23.87 keV. The splitting has the sign of eQVzz, for the excited level's tabulated quadrupole moment Q of −132 mb (Stone, IAEA, INDC(NDS)-0833, 2021).", "The isomer shift is against CaSnO₃ or SnO₂, from the density at the nucleus by a straight line that is fitted to the measured shifts of 27 sites. How well it ranks similar crystals hasn't been tested.", "Spin–orbit coupling is left out, which can move the gradients at and beside Tl and Sn. In our tests it moved some heavy elements' by next to nothing, and Bi's in Bi₂Se₃ by over half.", "The remaining notes are on the crystal's structure and ground state.", "r²SCAN puts Cu's and Ag's filled d levels too high, so such a compound's gap is typically 0.6 to 1.1 eV too narrow, and can close."], "values": {"sites": {"Sn": {"isomer_shift_mm_per_s": 2.68, "quadrupole_splitting_mm_per_s": -0.28, "Vzz_1e21_V_per_m2": 3.21, "asymmetry": 0.46, "Vzz_axis": "at 39° to its shortest bond (to S)"}}}, "structure": {"cell": {"a": 3.966, "b": 13.073, "c": 14.103}, "sites": [["Tl", "4c", 0, 0.0995, 0.25], ["Cu", "4c", 0, 0.8243, 0.25], ["Sn", "8f", 0, 0.3679, 0.0574], ["S", "4a", 0, 0, 0], ["S", "4c", 0, 0.4112, 0.25], ["S", "8f", 0, 0.2611, 0.6055]], "relaxed_in": "r²SCAN", "starting_structure": "a calculated one from the Alexandria database"}, "ground_state": {"method": "r²SCAN", "program": "dft", "energy_above_hull_meV_per_atom": 59, "magnetic_order": "none"}, "notes_on_the_results": {"notes": ["By Löwdin's projections, Sn's valence shell holds 1.58 s and 1.80 p electrons, of which the p orbital along the axis of Vzz holds 0.59 electrons, and the two across it 0.61 each on average. These counts move charge from anions to cations, so they compare only between sites with like neighbours, and to about 0.03 electron. In our tests an imbalance of under 0.2 electron followed the gradient poorly. In a few test crystals an s electron was worth about +3.6 mm/s of shift, and a p electron −0.4."]}, "run_times": {"this_property": ["r²SCAN single point with electric field gradients, 2 runs (16 atoms): 13 s (324 k-points) and 30 s (576 k-points) on 16 vCPUs.", "r²SCAN single point (16 atoms, 324 k-points): 26 s on 16 vCPUs (Intel Xeon).", "Together these used 18 vCPU-minutes."]}}